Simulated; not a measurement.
{"formula": "LiIO3", "space_group": "P6_3", "property": "relaxed structure and ground state", "method": {"name": "revPBE", "program": "dft", "in_general": "The crystal is relaxed with density functional theory in a plane-wave PAW code, using revPBE, a GGA functional, with spin. DFT starts from a learned potential's guess (PET-MAD or PET-OMat) where that lies near the starting structure, and from the starting structure too where the guess goes far. A few collinear magnetic orders are tried wherever a moment survives, and the relaxation keeps the starting symmetry unless such an order lowers it. All this is at 0 K, for perfectly ordered crystals, without zero-point energy, spin–orbit coupling, a Hubbard U or long-range dispersion forces."}, "values": {"volume_Å3_per_atom": 15.55, "density_g_per_cm3": 3.88, "formation_energy_eV_per_atom": -0.79, "band_gap_eV": 3.95, "least_direct_gap_eV": 4.06, "magnetic_order": "none"}, "structure": {"cell": {"a": 5.677, "c": 5.572}, "sites": [["Li", "2a", 0, 0, 0], ["I", "2b", "1/3", "2/3", 0.0695], ["O", "6c", 0.1051, 0.764, 0.2165]], "relaxed_in": "revPBE", "starting_structure": "a measured one from the Crystallography Open Database", "before_relaxation": {"space_group": "P6_3", "cell": {"a": 5.478, "c": 5.17}, "sites": [["Li", "2a", 0, 0, 0], ["I", "2b", "1/3", "2/3", 0.089], ["O", "6c", 0.094, 0.7515, 0.2542]]}}, "measured": ["Measured at an unlisted temperature: a = 5.478 Å and c = 5.170 Å (Acta Crystallographica 21, 841, 1966; COD 2310421). The relaxed volume is 15.8% larger. In the measured cell, the relaxed fractional coordinates put every atom within 0.14 Å of its measured place."], "notes_on_the_results": {"notes": ["Relaxed LiIO₃: space group P6_3, 10 atoms in the primitive cell, 15.55 Å³ per atom, 3.88 g/cm³", "Neighbours: Li has 6 O (3 at 2.10 and 3 at 2.33 Å) [LiO₆ octahedron, uneven bonds, angles 79 to 95°]. I has 3 O at 1.84 Å [IO₃ trigonal pyramid]. O has 1 I at 1.84 Å and 2 Li at 2.10 and 2.33 Å. The shortest Li–Li distance is 2.79 Å.", "Formation energy: −0.790 eV per atom, from bcc Li (space group Im-3m), solid I₂ (space group Cmce) and O₂ molecules.", "Magnetism: no moments survive from a start with parallel spins.", "Band gap (revPBE): 3.95 eV, indirect, from a point near k = (0.22, 0.06, 0) to K. The least direct gap is 4.06 eV, at a point near k = (0.33, 0.33, 0.06). Here k is in the reciprocal axes of the conventional cell."]}, "run_times": {"this_calculation": ["revPBE single point, 2 runs (10 atoms): 5 s (7×7×7 k-mesh) and 8 s (5×5×5 k-mesh, spin-polarised) on 4 vCPUs (Intel Xeon).", "revPBE relaxation, 2 runs (10 atoms): 5 s (4×4×4 k-mesh, 2 steps) and 39 s (5×5×5 k-mesh, 13 steps) on 4 vCPUs (Intel Xeon).", "revPBE single point with band energies, 3 runs (10 atoms, 4×4×4 k-mesh): from 6 s (bands at 30 k-points) to 12 s (bands at 74 k-points) on 4 vCPUs (Intel Xeon), summing to 26 s.", "Together these used 5.5 vCPU-minutes."]}}